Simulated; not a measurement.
{"formula": "Bi2V3(PO4)6", "space_group": "P1", "property": "relaxed structure and formation energy", "method": {"name": "r²SCAN+U (U = 1 eV on V)", "program": "dft", "known_error": "On oxides and halides with a U in our tests, it missed measured formation enthalpies by 0.03 eV per atom and volumes by 1% on average. Its competing phases and elements may have used any of our builds. Put on one zero, their energies agreed within 0.13 meV per atom in nine of ten, but about one magnetic run in fifty ended in another state."}, "notes": ["DFT took every step of the relaxation. No distortion of lower symmetry was looked for, except any that an order of spins or orbitals brings, so the crystal may be unstable against one.", "The values with spin–orbit coupling rest on a further run, with no atom moved and the spins started along c. All the others leave it out. In our tests on four compounds of Pb, formation energies lay 0.12 eV per atom below measured enthalpies on average without the coupling, and 0.03 below with it.", "The hull is built from a list of measured and predicted phases of these elements, in the same method. Most of those were relaxed by a learned potential and then loosely by DFT, which in a few left the potential's cell as it was.", "The energies of the metals with a U, and of O₂, F₂ and Cl₂, each have a shift that is fitted to measured formation enthalpies.", "A label such as Bi1 counts that element's sites, in the structure's order.", "In our tests on six oxides and oxyhalides of Ti or V with one d electron, the gap in r²SCAN with a U was 0.1 to 0.7 eV too narrow in three, but about 0.8 too wide in the three whose measured gaps are only 0.1 to 0.2 eV.", "r²SCAN+U can choose the wrong magnetic order, or give one to a crystal that really has none.", "A U can give moments to a compound with one d electron that really has none, as it does the metal SrVO₃, and VO₂, whose ions really pair.", "With a U, an order of the d orbitals can distort a crystal far more than it really does."], "caution": "Some of these results are doubtful; see the notes after them.", "structure": {"cell": {"a": 8.288, "b": 8.337, "c": 8.832, "alpha": 117.53, "beta": 90.17, "gamma": 119.81}, "sites": [["Bi", "1a", 0, 0, 0], ["Bi", "1a", 0.4731, 0.9533, 0.4193], ["V", "1a", 0.1439, 0.3106, 0.4631], ["V", "1a", 0.6306, 0.2835, 0.9193], ["V", "1a", 0.8387, 0.6909, 0.5237], ["P", "1a", 0.0103, 0.7833, 0.2351], ["P", "1a", 0.2252, 0.8088, 0.7424], ["P", "1a", 0.4471, 0.4762, 0.2371], ["P", "1a", 0.5778, 0.5247, 0.7436], ["P", "1a", 0.7594, 0.2276, 0.234], ["P", "1a", 0.9309, 0.1726, 0.7437], ["O", "1a", 0.0109, 0.2067, 0.5874], ["O", "1a", 0.0901, 0.2878, 0.909], ["O", "1a", 0.0954, 0.8564, 0.6653], ["O", "1a", 0.0995, 0.006, 0.2482], ["O", "1a", 0.176, 0.7577, 0.2673], ["O", "1a", 0.1817, 0.5839, 0.6002], ["O", "1a", 0.1837, 0.833, 0.915], ["O", "1a", 0.2433, 0.3618, 0.2632], ["O", "1a", 0.3885, 0.4203, 0.6034], ["O", "1a", 0.4343, 0.9749, 0.757], ["O", "1a", 0.4508, 0.3195, 0.0591], ["O", "1a", 0.4974, 0.6876, 0.2518], ["O", "1a", 0.5299, 0.3421, 0.781], ["O", "1a", 0.5639, 0.0882, 0.256], ["O", "1a", 0.584, 0.5222, 0.3884], ["O", "1a", 0.6523, 0.7419, 0.9136], ["O", "1a", 0.7221, 0.2022, 0.0503], ["O", "1a", 0.7432, 0.5495, 0.6576], ["O", "1a", 0.7867, 0.2387, 0.757], ["O", "1a", 0.8095, 0.9256, 0.6712], ["O", "1a", 0.8573, 0.5931, 0.0552], ["O", "1a", 0.8727, 0.4682, 0.3742], ["O", "1a", 0.8941, 0.1539, 0.2507], ["O", "1a", 0.9139, 0.809, 0.3828]], "relaxed_in": "r²SCAN+U (U = 1 eV on V)", "before_relaxation": {"source": "a calculated one from the Materials Project", "space_group": "R3", "cell": {"a": 8.729, "c": 21.709}, "sites": [["Bi", "3a", 0, 0, 0], ["Bi", "3a", 0, 0, 0.4765], ["V", "3a", 0, 0, 0.155], ["V", "3a", 0, 0, 0.64], ["V", "3a", 0, 0, 0.8504], ["P", "9b", 0.0138, 0.7251, 0.7475], ["P", "9b", 0.0392, 0.3697, 0.9207], ["O", "9b", 0.0115, 0.1939, 0.1948], ["O", "9b", 0.0194, 0.827, 0.8061], ["O", "9b", 0.0274, 0.8273, 0.6881], ["O", "9b", 0.0317, 0.8202, 0.4161], ["O", "9b", 0.1347, 0.426, 0.9803], ["O", "9b", 0.1611, 0.4892, 0.5747], ["O", "9b", 0.1732, 0.4779, 0.249], ["O", "9b", 0.1826, 0.7042, 0.7502]]}}, "values": {"formation_energy_eV_per_atom": -2.3, "energy_above_hull_meV_per_atom": 74, "band_gap_eV": 0.55, "gap_is_direct": false, "least_direct_gap_eV": 0.57, "density_g_per_cm3": 4.23, "volume_Å3_per_atom": 12.79, "magnetic_order": "ferromagnetic", "kind_of_order_is_decided_in_this_method": false, "net_moment_μB_per_formula_unit": 3.0, "formation_energy_with_spin_orbit_eV_per_atom": -2.27, "band_gap_with_spin_orbit_eV": 0.54, "dimensions_of_bonding": 3, "is_polar": true, "nearest_neighbours_Å": {"P–O": 1.49, "V–O": 1.76, "Bi–O": 2.12}, "neighbours": {"Bi1": "8 O at 2.31 to 2.94 Å [1 more O at 3.05 Å]", "Bi2": "5 O (3 at 2.12 to 2.14 and 2 at 2.93 Å) [BiO₃ trigonal pyramid; 1 more O at 3.14 Å]", "V1": "6 O at 1.76 to 2.19 Å [VO₆ octahedron, uneven bonds, angles 72 to 99°]", "V2": "6 O at 1.84 to 1.99 Å [VO₆ octahedron, angles 85 to 98°]", "V3": "6 O at 1.83 to 1.94 Å [VO₆ octahedron, angles 86 to 95°]", "P1, P2, P3, P4, P5 and P6": "4 O at 1.49 to 1.62 Å", "O1, O6, O9, O13, O15, O17, O18, O22 and O24": "1 P at 1.50 to 1.62 Å and 1 V at 1.76 to 1.94 Å (P–O–V 129 to 171°)", "O2, O7 and O16": "1 P at 1.49 to 1.51 Å and 1 Bi at 2.41 to 2.64 Å (P–O–Bi 106 to 113°)", "O3, O10, O19 and O20": "1 P at 1.53 to 1.56 Å, 1 V at 1.86 to 1.97 Å (P–O–V 134 to 136°) and 1 Bi at 2.91 to 2.94 Å", "O4, O8 and O23": "1 P at 1.55 to 1.56 Å, 1 V at 2.08 to 2.19 Å and 1 Bi at 2.31 to 2.45 Å", "O5, O12 and O14": "1 P at 1.53 to 1.54 Å and 1 Bi at 2.12 to 2.14 Å (P–O–Bi 136 to 139°)", "O11 and O21": "1 P at 1.52 Å and 1 V at 1.98 to 1.99 Å (P–O–V 142 to 146°)"}, "shortest_distances_of_other_pairs_Å": {"Bi–P": 3.29, "Bi–V": 3.46}, "lowest_mixture_of_other_formulas": [{"formula": "BiPO4", "space_group": "P2_1/c", "share_of_atoms": 0.343, "formation_energy_eV_per_atom": -2.187, "structure_is_from": "the Materials Project"}, {"formula": "VP2O7", "space_group": "P-1", "share_of_atoms": 0.286, "formation_energy_eV_per_atom": -2.462, "structure_is_from": "Alexandria"}, {"formula": "VO(PO4)", "space_group": "P4/n", "share_of_atoms": 0.2, "formation_energy_eV_per_atom": -2.397, "structure_is_from": "the Materials Project"}, {"formula": "VPO4", "space_group": "Cmcm", "share_of_atoms": 0.171, "formation_energy_eV_per_atom": -2.574, "structure_is_from": "the Materials Project"}], "energy_above_that_mixture_meV_per_atom": 74, "lower_form_from_a_second_start": {"space_group": "P1", "cell": {"a": 8.414, "b": 8.376, "c": 8.899, "alpha": 117.84, "beta": 90.03, "gamma": 119.9}, "sites": [["Bi", "1a", -0.0007, 0.0082, 0.0023], ["Bi", "1a", 0.4722, 0.9615, 0.4332], ["V", "1a", 0.1439, 0.3092, 0.4546], ["V", "1a", 0.6322, 0.2858, 0.9194], ["V", "1a", 0.8353, 0.6862, 0.5225], ["P", "1a", 0.0117, 0.7821, 0.2356], ["P", "1a", 0.2221, 0.8097, 0.7393], ["P", "1a", 0.452, 0.4802, 0.2397], ["P", "1a", 0.5779, 0.5299, 0.7455], ["P", "1a", 0.7538, 0.2229, 0.2333], ["P", "1a", 0.9275, 0.1649, 0.7389], ["O", "1a", 0.0118, 0.2052, 0.5995], ["O", "1a", 0.0635, 0.2636, 0.9144], ["O", "1a", 0.088, 0.8488, 0.6569], ["O", "1a", 0.0909, 0.0022, 0.2517], ["O", "1a", 0.1771, 0.7636, 0.275], ["O", "1a", 0.1811, 0.588, 0.6006], ["O", "1a", 0.1853, 0.8441, 0.9138], ["O", "1a", 0.248, 0.3572, 0.2554], ["O", "1a", 0.3948, 0.4257, 0.6111], ["O", "1a", 0.4268, 0.9809, 0.7543], ["O", "1a", 0.4622, 0.3409, 0.0586], ["O", "1a", 0.5071, 0.7022, 0.2759], ["O", "1a", 0.5487, 0.3511, 0.7794], ["O", "1a", 0.5682, 0.0886, 0.2652], ["O", "1a", 0.5832, 0.5096, 0.3835], ["O", "1a", 0.6572, 0.7468, 0.9173], ["O", "1a", 0.708, 0.2022, 0.0554], ["O", "1a", 0.7473, 0.5671, 0.6599], ["O", "1a", 0.7747, 0.2173, 0.7559], ["O", "1a", 0.8066, 0.9095, 0.6577], ["O", "1a", 0.8645, 0.5894, 0.0552], ["O", "1a", 0.8671, 0.4658, 0.3806], ["O", "1a", 0.8926, 0.1562, 0.2413], ["O", "1a", 0.9083, 0.7926, 0.3791]]}}, "notes_on_the_results": {"notes": ["The crystal's relaxation began in space group R3 with 35 atoms in the primitive cell, and didn't keep that symmetry.", "Through its 8 O, Bi1 shares a face with 1 V, edges with 1 V and 2 P, and corners with 4 P. Through its 5 O, Bi2 shares an edge with 1 V, and corners with 5 P. Through its 6 O, V1 shares a face with 1 Bi, and corners with 6 P. Through their 6 O, V2 and V3 each share an edge with 1 Bi, and corners with 6 P. Through their 4 O, P1, P3 and P5 each share corners with 2 Bi and 3 V. Through their 4 O, P2 and P6 each share an edge with 1 Bi, and corners with 1 Bi and 3 V. Through its 4 O, P4 shares corners with 1 Bi and 3 V.", "Started from a learned potential's guess instead, DFT relaxes the crystal into another form, with space group P1 and 13.08 Å³ per atom, which is 6 meV per atom lower, and which the energy above the hull doesn't count. That form is ferromagnetic, with moments of up to 1.51 μB within atomic spheres.", "Neighbours in that form: Bi1 has 9 O (6 at 2.35 to 2.47 and 3 at 2.99 to 3.02 Å) [2 more O at 3.33 to 3.37 Å]. Bi2 has 6 O (3 at 2.14 to 2.16 and 3 at 2.82 to 3.01 Å) [BiO₃ trigonal pyramid]. V1 has 6 O at 1.92 to 2.18 Å [VO₆ octahedron, uneven bonds, angles 74 to 98°]. V2 has 6 O at 1.83 to 1.98 Å [VO₆ octahedron, angles 83 to 97°]. V3 has 6 O at 1.82 to 1.86 Å [VO₆ octahedron, angles 87 to 93°]. P1, P2, P3, P4, P5 and P6 have 4 O at 1.50 to 1.59 Å. O1, O6, O9, O11, O15, O17, O21, O22 and O24 have 1 P at 1.50 to 1.54 Å and 1 V at 1.82 to 2.01 Å (P–O–V 141 to 173°). O2, O7 and O16 have 1 P at 1.50 to 1.51 Å and 1 Bi at 2.41 to 2.47 Å (P–O–Bi 113 to 115°). O3, O10, O13, O18, O19 and O20 have 1 P at 1.54 to 1.59 Å, 1 V at 1.83 to 1.95 Å (P–O–V 133 to 148°) and 1 Bi at 2.82 to 3.02 Å. O4, O8 and O23 have 1 P at 1.54 to 1.55 Å, 1 V at 2.09 to 2.18 Å and 1 Bi at 2.35 to 2.40 Å. O5, O12 and O14 have 1 P at 1.53 to 1.54 Å and 1 Bi at 2.14 to 2.16 Å (P–O–Bi 140 to 142°). The shortest Bi–P distance is 3.33 Å and Bi–V 3.39 Å.", "The other values and the later notes are of the crystal, and not of that form.", "The formation energy is relative to rhombohedral Bi, V's fitted energy, black P (measured enthalpies usually start from red P or else from white P, which lies higher) and O₂'s fitted energy.", "No other structure of this formula was found to lie lower.", "The magnetic order is undecided, since an order that lay near or below parallel spins in rougher runs has no final run on this structure.", "Occupations of the d shells' natural orbitals, out of 1 for each spin, with U = 1 eV on V: V1, majority 0.98, 0.32, 0.27, 0.25, 0.24 and minority 0.27, 0.24, 0.18 × 2, 0.11; V2, majority 0.98, 0.33, 0.27, 0.24, 0.22 and minority 0.29, 0.26, 0.17, 0.16, 0.10; V3, majority 0.97, 0.34, 0.29, 0.23, 0.20 and minority 0.30, 0.28, 0.19, 0.16, 0.11.", "The electrons with a U may settle in several states, and this is the lowest that a search found in this cell. The orbitals with a U have less symmetry than the starting structure, and the atoms were free to follow.", "The band gap is indirect, from the zone-boundary point k = (0, 0, 0.5) to the zone-boundary point k = (0, 0.5, 0). Both edges of the gap belong to the majority spin. The least direct gap within one spin lies at the zone-boundary point k = (0, 0.5, 0). Here k is in the reciprocal axes of the conventional cell.", "Spin–orbit coupling changes the gap by at most a third, and on average narrows the direct gaps by under a third of the least one, so the bands are taken not to be inverted by it."]}, "run_times": {"relaxation_and_ground_state": ["The learned potential PET-OMat, first guess at the structure, which DFT may not use (35 atoms): 15 s on 4 vCPUs (AMD EPYC).", "r²SCAN+U single point (35 atoms, 25 k-points, spin-polarised): 65 s on 16 vCPUs (Intel Xeon).", "r²SCAN+U search for the lowest filling of the orbitals, 5 runs (35 atoms, spin-polarised, light settings): from 2.9 min (8 k-points) to 19 min (9 k-points) on 4 vCPUs, summing to 42 min.", "r²SCAN+U search for the lowest filling of the orbitals (70 atoms, 4 k-points, spin-polarised, light settings): 80 s on 16 vCPUs (Intel Xeon).", "r²SCAN+U single point, 119 runs: from 10 s (35 atoms, 3×3×3 k-mesh, light settings) to 19 min (140 atoms, 36 k-points, spin-polarised) on 16 vCPUs, summing to 3.2 h.", "r²SCAN+U single point (35 atoms, 3×3×3 k-mesh, light settings): 34 s on 4 vCPUs (Intel Xeon).", "r²SCAN+U relaxation, 14 runs (spin-polarised): from 30 s (35 atoms, 50 k-points, 6 steps) to 15 min (70 atoms, 24 k-points, 18 steps) on 16 vCPUs, summing to 87 min.", "r²SCAN+U single point with band energies, 3 runs (35 atoms, spin-polarised): from 97 s (3×3×3 k-mesh, bands at 15 k-points) to 6.0 min (108 k-points, bands at 198 k-points) on 16 vCPUs (Intel Xeon), summing to 11 min.", "r²SCAN+U+SOC single point with band energies, 2 runs (35 atoms, 3×3×3 k-mesh): 1.9 min (with a search for the band edges over many further k-points) and 2.5 min (bands at 15 k-points) on 16 vCPUs (Intel Xeon).", "Together these used 82 vCPU-hours."]}}